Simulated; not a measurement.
{"formula": "Mg4InSn", "space_group": "P4/mmm", "property": "plasma frequency and Fermi velocity", "method": {"name": "r²SCAN", "program": "The DFT code and BoltzTraP2 26.3.1", "known_error": "In our tests on 28 metals, its plasma frequencies missed the measured ones by 13% in the median and were mostly too high, most of all in the magnets Fe and FeSn, at 1.7 and 2.6 times the measured."}, "notes": ["BoltzTraP2 interpolated the bands from 144 irreducible k-points. The sums over the Fermi surface are at 300 K, without spin–orbit coupling. The plasma frequency is Drude's, unscreened. All electrons are taken to have one mean free path λ, which isn't calculated. Correlations that make electrons heavier are left out."], "structure": {"cell": {"a": 4.742, "c": 6.913}, "sites": [["Mg", "4i", 0, 0.5, 0.2496], ["In", "1a", 0, 0, 0], ["Sn", "1d", 0.5, 0.5, 0.5]], "relaxed_in": "r²SCAN", "starting_structure": "a calculated one from the Alexandria database"}, "values": {"plasma_frequency_eV": 4.15, "rms_fermi_velocity_1e5_m_per_s": 7.78, "resistivity_times_mean_free_path_1e-16_ohm_m2": 23.6, "lowest_plasma_frequency_eV": 3.6, "highest_plasma_frequency_eV": 4.39, "resistivity_times_mean_free_path_along_best_axis_1e-16_ohm_m2": 21.7, "resistivity_times_mean_free_path_along_worst_axis_1e-16_ohm_m2": 28.5}, "ground_state": {"method": "r²SCAN", "program": "dft", "energy_above_hull_meV_per_atom": 38, "magnetic_order": "none"}, "notes_on_the_results": {"notes": ["The plasma frequency is 4.39 eV in the ab plane and 3.60 along c, with a root mean square of 4.15. On their own k-mesh, these sums have 0.28 states per eV and atom at the Fermi level.", "The resistivity times λ is 21.7 × 10⁻¹⁶ Ω m² in the ab plane and 28.5 along c, with a harmonic mean of 23.6."]}, "run_times": {"this_property": ["r²SCAN single point with band energies, 2 runs (6 atoms, 294 k-points): 9 s (bands at 60 k-points) and 9 s (bands at 144 k-points) on 4 vCPUs (AMD EPYC).", "r²SCAN single point with band energies (6 atoms, 294 k-points, bands at 320 k-points): 6 s on 16 vCPUs (AMD EPYC).", "BoltzTraP2, band interpolation and Boltzmann transport, 2 runs (6 atoms, 3 bands): 7 s (60 irreducible k-points) and 7 s (144 irreducible k-points) on 4 vCPUs (AMD EPYC).", "Together these used 3.7 vCPU-minutes."]}}